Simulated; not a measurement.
{"formula": "Hf5In2", "space_group": "C2/m", "property": "Bader charges", "method": {"name": "r²SCAN, with Bader's analysis of the density", "program": "our DFT code", "known_error": "In our tests on over 100 crystals, our DFT code's and VASP's mean charges of an element differed by 0.01 e in the median, and by about 0.3 e at most, in perchlorates, where our DFT code's match a calculation with all the electrons."}, "notes": ["Sites are numbered by element in the order of the structure's list, and are given only where an element's atoms differ by 0.05 e or more.", "A Bader charge is not an oxidation state: in a salt it's usually smaller, and in an alloy it also counts how the atoms share the space.", "Our own script averages the atoms' charges, and gives any maximum of the density on a bond between two like atoms of a non-metal or metalloid to those atoms.", "Electrons between the atoms, as in an electride, count as an atom's unless the density has a maximum there.", "The values leave out spin–orbit coupling."], "structure": {"cell": {"a": 13.511, "b": 3.157, "c": 7.745, "beta": 111.16}, "sites": [["Hf", "2a", 0, 0, 0], ["Hf", "4i", 0.145, 0, 0.43], ["Hf", "4i", 0.2813, 0, 0.8467], ["In", "4i", 0.4277, 0, 0.2753]], "relaxed_in": "r²SCAN", "starting_structure": "a calculated one from the Alexandria database"}, "values": {"mean_charges_e": {"Hf": 0.43, "In": -0.99}, "charges_of_unlike_sites_e": {"Hf1": 0.5, "Hf2": 0.41, "Hf3": 0.42}, "mean_basin_volumes_Å3": {"Hf": 20.3, "In": 25.8}, "electrons_outside_the_atoms_per_formula_unit": 0.19}, "ground_state": {"method": "r²SCAN", "program": "our DFT code", "energy_above_hull_meV_per_atom": 49, "magnetic_order": "none"}, "notes_on_the_results": {"notes": ["The density has maxima away from the nuclei, whose 0.19 electrons per formula unit belong to no atom."]}, "run_times": {"this_property": ["Our DFT code, r²SCAN single point with Bader charges (7 atoms, 540 k-points): 49 s on 4 vCPUs (AMD EPYC)."]}}